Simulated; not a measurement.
{"formula": "La3SbO7", "space_group": "Cmcm", "property": "Mössbauer parameters", "of": {"nucleus": "121Sb"}, "method": {"name": "r²SCAN", "program": "dft", "known_error": "In our tests its isomer shifts missed 16 measured ones by 0.5 mm/s on average, and its quadrupole couplings missed 83 measured ones of various elements, three of them Sb's, by 10% in the median."}, "notes": ["The parameters are for atoms at rest. The coupling is eQVzz, for a tabulated quadrupole moment Q of −543 mb (Stone, IAEA, INDC(NDS)-0833, 2021).", "The isomer shift is against InSb, from the density at the nucleus by a straight line that is fitted to measured shifts. In our tests that line put InSb itself at +0.47 mm/s, and not at zero. How well it ranks similar crystals hasn't been tested.", "Spin–orbit coupling is left out, which can move the gradients at and beside Sb. In our tests it moved some heavy elements' by next to nothing, and Bi's in Bi₂Se₃ by over half.", "The remaining notes are on the crystal's structure and ground state.", "The gap in r²SCAN is typically 20 to 30% too narrow, by our tests."], "caution": "The crystal's structure or ground state is in some doubt; see the notes after the results.", "values": {"sites": {"Sb": {"isomer_shift_mm_per_s": 7.9, "quadrupole_coupling_mm_per_s": -5.03, "Vzz_1e21_V_per_m2": 11.5, "asymmetry": 0.07, "Vzz_axis": "towards a neighbouring O"}}}, "structure": {"cell": {"a": 11.181, "b": 7.618, "c": 7.765}, "sites": [["La", "4a", 0, 0, 0], ["La", "8g", 0.2275, 0.2968, 0.25], ["Sb", "4b", 0, 0.5, 0], ["O", "4c", 0, 0.4242, 0.25], ["O", "8g", 0.1305, 0.0236, 0.25], ["O", "16h", 0.1243, 0.3167, 0.5345]], "relaxed_in": "r²SCAN", "starting_structure": "a calculated one from the Materials Project"}, "ground_state": {"method": "r²SCAN", "program": "dft", "energy_above_hull_meV_per_atom": 0, "magnetic_order": "none"}, "notes_on_the_results": {"notes": ["By Löwdin's projections, Sb's valence shell holds 0.99 s and 1.79 p electrons, of which the p orbital along the axis of Vzz holds 0.58 electrons, and the two across it 0.60 each on average. These counts move charge from anions to cations, so they compare only between sites with like neighbours, and to about 0.03 electron. So small an imbalance says little about the gradient. In a few test crystals an s electron was worth about −19 mm/s of shift, and a p electron +1.", "The remaining notes are on the crystal's structure and ground state.", "Learned potentials relaxed some other structures of this formula and put them higher, and DFT didn't calculate them, so one may still be lower."]}, "run_times": {"this_property": ["r²SCAN single point with electric field gradients (22 atoms, 128 k-points): 16 s on 4 vCPUs (AMD EPYC).", "r²SCAN single point (22 atoms, 128 k-points): 36 s on 4 vCPUs (AMD EPYC).", "Together these used 3.5 vCPU-minutes."]}}